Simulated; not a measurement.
{"formula": "Zr2CBi2", "space_group": "R-3m", "property": "one free layer's structure and bands, and the energy to peel it off the crystal", "method": {"name": "r²SCAN+rVV10", "program": "dft", "known_error": "In our tests its exfoliation energies lay within the wide scatter of measurements for three crystals and 35% under the one measurement for a fourth, and of gapless layers only graphene has been compared, whose work function it put 0.3 eV too low."}, "notes": ["The layer's values leave out spin–orbit coupling.", "The layer was relaxed with about 14 Å of vacuum between its images, keeping its symmetry, and wasn't tested for distortions or unstable vibrations. Its cell is converged to about 0.3% by its stress, with any steps made between relaxations in fixed cells.", "The space group and the ground state are the bulk crystal's, as are the sizes of the errors in the later notes, though their warnings about the method hold for the layer too."], "caution": "Some of these results are doubtful; see the notes after them.", "structure": {"free_layer": {"layer_group_in_its_standard_setting": "p-3m1", "cell": {"a": 3.404, "b": 3.404, "gamma": 120.0}, "columns": ["element", "x", "y", "height_Å"], "atoms": [["Zr", 0.6667, 0.3333, -1.238], ["Zr", 0.3333, 0.6667, 1.238], ["C", 0.0, 0.0, 0.0], ["Bi", 0.3333, 0.6667, -3.745], ["Bi", 0.6667, 0.3333, 3.745]], "relaxed_in": "r²SCAN+rVV10"}, "bulk_crystal": {"cell": {"a": 3.404, "c": 33.847}, "sites": [["Zr", "6c", 0, 0, 0.3699], ["C", "3a", 0, 0, 0], ["Bi", "6c", 0, 0, 0.2226]], "relaxed_in": "r²SCAN+rVV10", "starting_structure": "a calculated one from the Alexandria database"}}, "values": {"exfoliation_energy_meV_per_Å2": 24.8, "exfoliation_energy_meV_per_atom": 50, "exfoliation_energy_from_a_better_stacking_meV_per_Å2": 26.0, "layer_band_gap_eV": 0.0, "layer_states_at_fermi_level_per_eV_per_atom": 0.32, "layer_work_function_eV": 4.28, "layer_magnetic_order": "none", "layer_thickness_between_outermost_nuclei_Å": 7.49, "layer_strain_when_freed_percent": 0.0, "layer_spacing_in_the_crystal_Å": 11.28, "shortest_contact_between_layers_Å": 4.26}, "ground_state": {"method": "r²SCAN+rVV10", "program": "dft", "energy_above_hull_meV_per_atom": 9, "magnetic_order": "none"}, "notes_on_the_results": {"notes": ["By an estimate from runs of rigid layers, the crystal would gain 1.2 meV/Å² by sliding its layers to another stacking.", "The shortest contact between the crystal's layers is Bi–Bi, which may be partly a chemical bond, unlike those in the van der Waals crystals of our tests.", "The remaining notes are on the crystal's structure and ground state.", "The crystal's relaxation moved far from the starting structure.", "The crystal's relaxation began in space group C2/m with 5 atoms in the primitive cell, and ended within 0.03 Å of the higher symmetry of space group R-3m."]}, "run_times": {"this_property": ["r²SCAN+rVV10 single point, 7 runs (5 atoms): from 11 s to 22 s (both of those: 1,536 k-points) on 16 vCPUs (AMD EPYC), summing to 1.7 min.", "r²SCAN+rVV10 single point, 2 runs (5 atoms, 256 k-points, cell with vacuum): 9 to 19 s each on 4 vCPUs (AMD EPYC).", "r²SCAN+rVV10 relaxation in a fixed cell, 2 runs (5 atoms, 256 k-points, cell with vacuum, 4 steps): 6 to 10 s each on 16 vCPUs (AMD EPYC).", "r²SCAN+rVV10 single point with band energies (5 atoms, 256 k-points, bands at 141 k-points, cell with vacuum): 10 s on 16 vCPUs (AMD EPYC).", "Together these used 36 vCPU-minutes."]}}